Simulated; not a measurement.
{"material": "amorphous Si₈₀Sr₂₀ oxynitride with 17% N", "family": "silicate, aluminate and oxynitride glasses", "design": {"Al": 0, "Mg": 0, "Sr": 20, "La": 0, "Y": 0, "Sc": 0, "Ta": 0, "Ti": 0, "nitrogen": 17}, "nominal_atomic_percent": {"Si": 30.09, "Sr": 7.52, "O": 51.78, "N": 10.61}, "method": "A learned potential (a NEP fitted to r²SCAN) cooled 16 melts of about 399 atoms from 4051 K at 7 K/ps in LAMMPS. Anions were kept from pairing in the melts, and any percentage of N in the name is of the anions. The densities and neighbours are the potential's, at 300 K, over the 16 that stayed amorphous. The mean coordination counts the anions around a cation, which lie within 2.1 Å of Si and 3.3 Å of Sr, or 0.1 Å more for nitrogen. The neighbours are counted in the same way. The rest are means over small cells, which the potential quenched faster. r²SCAN in the DFT code relaxed the atoms without spin, in a cell whose volume the potential had set, and HSE06 was run on the result. A gap lies between a cell's highest filled and lowest empty levels at Γ, so tail and defect states count. The formation energy is from the elements' crystals and O₂ and N₂ molecules, with no correction. The quench is many orders of magnitude faster than any real melt's, and the glass has no hydrogen or pores, so a deposited film may be denser or lighter. This composition may crystallise, unmix or lose nitrogen when it is really melted.", "check_against_measurements": {"summary": "This method's density was compared with 56 measurements on bulk silicate, aluminate and oxynitride glasses, of which 23 were new after the potential's last refit. It was 4% low on average and 11% low at worst, in the only glass with Ta, and a change between two glasses was off by 3.7% (root mean square). Only one glass had Ti, and every one with nitrogen also had Mg, Sr, Sc, Y or La. The number density is the same quantity over the known mean mass, so it has the same errors. No deposited film was compared, and nor was any gap, formation energy or coordination number.", "properties": {"density": {"bar": "met", "least_change_taken_as_resolved": "8%"}, "number density": {"bar": "met", "least_change_taken_as_resolved": "8%"}}}, "density_g_per_cm3": {"mean": 2.884, "standard_error": 0.01}, "atoms_per_nm3": {"mean": 70.001, "standard_error": 0.247}, "mean_coordination": {"mean": 4.557, "standard_error": 0.011}, "formation_energy_ev_per_atom": {"mean": -2.645, "standard_error": 0.007}, "r2scan_gap_ev": {"mean": 3.531, "standard_error": 0.126}, "hse06_gap_ev": {"mean": 4.425, "standard_error": 0.121}, "each_glass_density_g_per_cm3": [2.906, 2.835, 2.839, 2.882, 2.844, 2.858, 2.986, 2.878, 2.887, 2.898, 2.882, 2.845, 2.868, 2.871, 2.937, 2.929], "neighbours": {"Si": {"O": {"number": 3.121, "distance_angstrom": 1.641}, "N": {"number": 0.884, "distance_angstrom": 1.712}}, "Sr": {"O": {"number": 5.673, "distance_angstrom": 2.704}, "N": {"number": 1.092, "distance_angstrom": 2.801}}}, "small_cells": {"asked": 6, "relaxed": 6, "with_hse06": 6, "whose_relaxation_ended_early": 0, "with_crystalline_order": 0}, "run_times": ["a learned potential's quench at 7 K/ps in LAMMPS, 4 melts to a run, 4 runs (396 to 399 atoms): 3,064 to 3,201 s each on 4 vCPUs (AMD EPYC, Intel Xeon).", "a learned potential's quench of 6 small cells in LAMMPS (77 atoms): 163 s on 4 vCPUs (AMD EPYC).", "r²SCAN relaxation, 6 runs (75 to 77 atoms): 22 to 39 s each on 16 vCPUs (AMD EPYC, Intel Xeon).", "r²SCAN single point, 6 runs (75 to 77 atoms): 5 to 20 s each on 16 vCPUs (AMD EPYC, Intel Xeon).", "HSE06 single point, 6 runs (75 to 77 atoms): 10 to 49 s each on 16 vCPUs (AMD EPYC, Intel Xeon)."]}